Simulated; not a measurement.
{"formula": "Rb2LiLaCl6", "space_group": "Fm-3m", "property": "relaxed structure and formation energy", "method": {"name": "r²SCAN+rVV10", "program": "dft"}, "notes": ["A learned potential took the relaxation's first steps, and DFT finished it. No distortion of lower symmetry was looked for, except any that an order of spins or orbitals brings, so the crystal may be unstable against one.", "The hull is built from a list of measured and predicted phases of these elements, in the same method. Most of those were relaxed by a learned potential and then loosely by DFT, which in a few left the potential's cell as it was.", "The formation energy is relative to bcc Rb, bcc Li, double hcp La and Cl₂ molecules.", "Our list of phases has no other structure of this formula, so none was compared.", "The relaxed crystal is itself among the listed phases, one from the Materials Project.", "The gap of a halide in r²SCAN+rVV10 is typically 25 to 35% too narrow, by our tests."], "structure": {"cell": {"a": 10.512}, "sites": [["Rb", "8c", 0.25, 0.25, 0.25], ["Li", "4a", 0, 0, 0], ["La", "4b", 0.5, 0.5, 0.5], ["Cl", "24e", 0.2388, 0, 0]], "relaxed_in": "r²SCAN+rVV10", "before_relaxation": {"source": "a calculated one from the Alexandria database", "space_group": "Fm-3m", "cell": {"a": 10.721}, "sites": [["Rb", "8c", 0.25, 0.25, 0.25], ["Li", "4a", 0, 0, 0], ["La", "4b", 0.5, 0.5, 0.5], ["Cl", "24e", 0.2419, 0, 0]]}}, "values": {"formation_energy_eV_per_atom": -2.465, "energy_above_hull_meV_per_atom": 63, "cohesive_energy_eV_per_atom": 4.0, "band_gap_eV": 5.26, "gap_is_direct": true, "least_direct_gap_eV": 5.26, "density_g_per_cm3": 3.03, "volume_Å3_per_atom": 29.04, "magnetic_order": "none", "dimensions_of_bonding": 3, "is_polar": false, "nearest_neighbours_Å": {"Li–Cl": 2.51, "La–Cl": 2.75, "Rb–Cl": 3.72}, "neighbours": {"Rb": "12 Cl at 3.72 Å [RbCl₁₂ cuboctahedron]", "Li": "6 Cl at 2.51 Å [LiCl₆ octahedron]", "La": "6 Cl at 2.75 Å [LaCl₆ octahedron]", "Cl": "1 Li at 2.51 Å, 1 La at 2.75 Å and 4 Rb at 3.72 Å"}, "lowest_mixture_of_other_formulas": [{"formula": "Rb2LaCl5", "space_group": "Pnma", "share_of_atoms": 0.8, "formation_energy_eV_per_atom": -2.628, "structure_is_from": "the Materials Project"}, {"formula": "LiCl", "space_group": "Fm-3m", "share_of_atoms": 0.2, "formation_energy_eV_per_atom": -2.126, "structure_is_from": "the Materials Project"}], "energy_above_that_mixture_meV_per_atom": 63}, "notes_on_the_results": {"notes": ["Through its 6 Cl, Li shares corners with 6 La. Through its 6 Cl, La shares corners with 6 Li. That count leaves out Rb.", "No moments survive from a start with parallel spins.", "The band gap is direct, at Γ."], "on_the_method": {"known_error": "On compounds with a large volume per atom in our tests, it missed measured formation enthalpies by 0.06 eV per atom and volumes by 1.7% on average. Its competing phases and elements may have used any of our builds. Put on one zero, their energies agreed within 0.13 meV per atom in nine of ten, but about one magnetic run in fifty ended in another state."}}, "run_times": {"relaxation_and_ground_state": ["The learned potential PET-MAD, first guess at the structure, which DFT may not use (10 atoms): 13 s on 4 vCPUs (AMD EPYC).", "r²SCAN+rVV10 single point, 2 runs (10 atoms): 5 s (3×3×3 k-mesh, spin-polarised) and 5 s (5×5×5 k-mesh) on 4 vCPUs (Intel Xeon).", "r²SCAN+rVV10 relaxation (10 atoms, 3×3×3 k-mesh, 5 steps): 8 s on 4 vCPUs (Intel Xeon).", "r²SCAN+rVV10 single point with band energies, 2 runs (10 atoms, 3×3×3 k-mesh): 4 s (bands at 2 k-points) and 16 s (bands at 20 k-points) on 4 vCPUs (Intel Xeon).", "Together these used 3.4 vCPU-minutes."]}}